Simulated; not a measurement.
{"series": "Rh(acac)3* + O* → Rh(CH3C(O)CHC(CH2)O)(acac)2* + OH* (acac is acetylacetonate, C5H7O2), on the clean faces of conductors", "what_changes": "the face", "about": "These values are gathered from the members' own records, and the series may have further members that aren't given here. A pair of members is compared in the methods that have both. The methods disagree on it if two put it in opposite orders, each by more than any stated margin, and it's otherwise too close to tell if one is within that margin. Signs are counted likewise. A percentage is null where the mean size is within the margin. Agreement between methods doesn't show that they're right.", "quantities": [{"quantity": "the reaction's energy, in eV", "methods_and_checks": ["Plane-wave PAW DFT. rev-vdW-DF2 made the structures and vibrations, from starts that learned potentials proposed, and r²SCAN+rVV10, optB88-vdW and RPBE are single points on those structures. optB88-vdW is close kin to rev-vdW-DF2, so their agreement shows little, and RPBE has no dispersion, so it binds large fragments too weakly. A star marks what is adsorbed. Each fragment is alone in its cell on a clean face, where a film that grows is crowded and rough. Energies are electronic, with no zero-point energy unless they say so. Against 9 binding energies of H, O and small molecules on Ru, Rh and Ir, derived from measurements, the mean absolute error was 0.33 eV (29% of the mean size) in rev-vdW-DF2, 0.49 (43%) in r²SCAN+rVV10, 0.33 (29%) in optB88-vdW and 0.29 (25%) in RPBE. In rev-vdW-DF2, all of them were too strong. RPBE's error is mostly that of NH₃ and two alkanes, which it binds too weakly or not at all. In rev-vdW-DF2, 7 differences between them of over 0.2 eV (0.61 on average) were 25% off, and 100% had the right sign. So rev-vdW-DF2 missed our pass mark (0.2 eV and 25%, with differences under 50% off and 85% right in sign). Trends between faces are barely tested. No measured case had a halogen, a precursor or a large ligand, or was on Mo or a compound. In all 26 whole reactions that were checked against tabulated enthalpies (of metal halides, carbonyls and RuO₄), all four methods put the way from the gaseous precursor to the film too far uphill, by a mean 1.6 to 1.9 eV a molecule (47% to 57% of the mean size). Their spread doesn't show this error, and how it's shared among the steps is unknown."], "members": [{"member": "Rh(100)", "note": "Rh(acac)3* is taken as it lands from the gas, with no full bond from its Rh to the slab. A form with one may be much lower, and may be the one in which it lands on another face.", "rev-vdW-DF2": -1.97, "r²SCAN+rVV10": -2.3, "optB88-vdW": -1.87, "RPBE": -0.74}, {"member": "Rh(111)", "note": "Rh(acac)3* is taken as it lands from the gas, with no full bond from its Rh to the slab. A form with one may be much lower, and may be the one in which it lands on another face.", "rev-vdW-DF2": -0.91, "r²SCAN+rVV10": -1.26, "optB88-vdW": -0.79, "RPBE": 0.53}, {"member": "Rh(211)", "note": "Rh(acac)3* is taken as it lands from the gas, with no full bond from its Rh to the slab. A form with one may be much lower, and may be the one in which it lands on another face.", "rev-vdW-DF2": -1.84, "r²SCAN+rVV10": -2.25, "optB88-vdW": -1.78, "RPBE": -0.23}], "agreement": {"margin": 0.05, "all methods but RPBE": {"on_each_member's_sign": {"agree": 3, "disagree": 0}, "on_each_pair's_order": {"agree": 2, "disagree": 0, "too_close_to_tell": 1}}, "all methods": {"on_each_member's_sign": {"agree": 2, "disagree": 1}, "on_each_pair's_order": {"agree": 2, "disagree": 0, "too_close_to_tell": 1}}, "r²SCAN+rVV10 against rev-vdW-DF2": {"on_each_member's_sign": {"agree": 3, "disagree": 0}, "on_each_pair's_order": {"agree": 2, "disagree": 0, "too_close_to_tell": 1}, "mean_difference": -0.363, "mean_absolute_difference_as_percent_of_the_mean_size": 23.1, "mean_absolute_difference_in_changes_between_members_as_percent_of_their_mean_size": 7.5}, "optB88-vdW against rev-vdW-DF2": {"on_each_member's_sign": {"agree": 3, "disagree": 0}, "on_each_pair's_order": {"agree": 3, "disagree": 0}, "mean_difference": 0.0933, "mean_absolute_difference_as_percent_of_the_mean_size": 5.9, "mean_absolute_difference_in_changes_between_members_as_percent_of_their_mean_size": 5.7}, "RPBE against rev-vdW-DF2": {"on_each_member's_sign": {"agree": 2, "disagree": 1}, "on_each_pair's_order": {"agree": 3, "disagree": 0}, "mean_difference": 1.43, "mean_absolute_difference_as_percent_of_the_mean_size": 90.7, "mean_absolute_difference_in_changes_between_members_as_percent_of_their_mean_size": 35.8}}}, {"quantity": "the barrier, as the rise from the reactants to the highest of them, the top and the products, in eV", "methods_and_checks": ["Plane-wave PAW DFT. rev-vdW-DF2 made the structures and vibrations, from starts that learned potentials proposed, and r²SCAN+rVV10, optB88-vdW and RPBE are single points on those structures. optB88-vdW is close kin to rev-vdW-DF2, so their agreement shows little, and RPBE has no dispersion, so it binds large fragments too weakly. A star marks what is adsorbed. Each fragment is alone in its cell on a clean face, where a film that grows is crowded and rough. Energies are electronic, with no zero-point energy unless they say so. Against 15 barriers of small molecules on Ru, Rh, Ir and NiAl, derived from measurements (three are those of functionals that match molecular beams, one of them RPBE), the mean absolute error was 0.41 eV (46% of the mean size) in rev-vdW-DF2, 0.50 (55%) in r²SCAN+rVV10, 0.35 (39%) in optB88-vdW and 0.16 (18%) in RPBE. On average rev-vdW-DF2 put the 7 from the gas 0.56 eV (77%) too low, the 5 splittings on the surface 0.29 eV (31%) too low and the 3 recombinations 0.28 eV (22%) too high. In rev-vdW-DF2, 29 differences between them of over 0.2 eV (0.87 on average) were 58% off, and 86% had the right sign. So rev-vdW-DF2 missed our pass mark (0.2 eV and 25%, with differences under 50% off and 85% right in sign). RPBE met it. Trends between faces are barely tested. No measured case had a halogen, a precursor or a large ligand, or was on Mo or a silicide. In all 26 whole reactions that were checked against tabulated enthalpies (of metal halides, carbonyls and RuO₄), all four methods put the way from the gaseous precursor to the film too far uphill, by a mean 1.6 to 1.9 eV a molecule (47% to 57% of the mean size). Their spread doesn't show this error, and how it's shared among the steps is unknown."], "members": [{"member": "Rh(100)", "note": "Rh(acac)3* is taken as it lands from the gas, with no full bond from its Rh to the slab. A form with one may be much lower, and may be the one in which it lands on another face.", "rev-vdW-DF2": 0.86, "r²SCAN+rVV10": 0.94, "optB88-vdW": 0.91, "RPBE": 0.75}, {"member": "Rh(111)", "note": "Rh(acac)3* is taken as it lands from the gas, with no full bond from its Rh to the slab. A form with one may be much lower, and may be the one in which it lands on another face. ", "rev-vdW-DF2": 1.03, "r²SCAN+rVV10": 1.04, "optB88-vdW": 1.04, "RPBE": 0.99}, {"member": "Rh(211)", "note": "Rh(acac)3* is taken as it lands from the gas, with no full bond from its Rh to the slab. A form with one may be much lower, and may be the one in which it lands on another face.", "rev-vdW-DF2": 1.08, "r²SCAN+rVV10": 0.91, "optB88-vdW": 1.3, "RPBE": 2.37}], "agreement": {"margin": 0.05, "all methods but RPBE": {"on_each_member's_sign": {"agree": 3, "disagree": 0}, "on_each_pair's_order": {"agree": 1, "disagree": 1, "too_close_to_tell": 1}}, "all methods": {"on_each_member's_sign": {"agree": 3, "disagree": 0}, "on_each_pair's_order": {"agree": 1, "disagree": 1, "too_close_to_tell": 1}}, "r²SCAN+rVV10 against rev-vdW-DF2": {"on_each_member's_sign": {"agree": 3, "disagree": 0}, "on_each_pair's_order": {"agree": 1, "disagree": 0, "too_close_to_tell": 2}, "mean_difference": -0.0267, "mean_absolute_difference_as_percent_of_the_mean_size": 8.8, "mean_absolute_difference_in_changes_between_members_as_percent_of_their_mean_size": 113.6}, "optB88-vdW against rev-vdW-DF2": {"on_each_member's_sign": {"agree": 3, "disagree": 0}, "on_each_pair's_order": {"agree": 2, "disagree": 0, "too_close_to_tell": 1}, "mean_difference": 0.0933, "mean_absolute_difference_as_percent_of_the_mean_size": 9.4, "mean_absolute_difference_in_changes_between_members_as_percent_of_their_mean_size": 95.5}, "RPBE against rev-vdW-DF2": {"on_each_member's_sign": {"agree": 3, "disagree": 0}, "on_each_pair's_order": {"agree": 2, "disagree": 0, "too_close_to_tell": 1}, "mean_difference": 0.38, "mean_absolute_difference_as_percent_of_the_mean_size": 48.5, "mean_absolute_difference_in_changes_between_members_as_percent_of_their_mean_size": 636.4}}}]}